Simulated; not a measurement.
{"formula": "Ti12GaAl3", "space_group": "Pmmm", "property": "Bader charges", "method": {"name": "r²SCAN, with Bader's analysis of the density", "program": "our DFT code", "known_error": "In our tests on over 100 crystals, our DFT code's and VASP's mean charges of an element differed by 0.01 e in the median, and by about 0.3 e at most, in perchlorates, where our DFT code's match a calculation with all the electrons."}, "notes": ["Sites are numbered by element in the order of the structure's list, and are given only where an element's atoms differ by 0.05 e or more.", "A Bader charge is not an oxidation state: in a salt it's usually smaller, and in an alloy it also counts how the atoms share the space.", "Our own script averages the atoms' charges, and gives any maximum of the density on a bond between two like atoms of a non-metal or metalloid to those atoms.", "Electrons between the atoms, as in an electride, count as an atom's unless the density has a maximum there.", "The remaining notes are on the crystal's structure and ground state.", "r²SCAN can give a metal moments that are too large, or that the real one lacks, and can choose the wrong order."], "structure": {"cell": {"a": 5.124, "b": 5.109, "c": 10.186}, "sites": [["Ti", "2m", 0, 0.2515, 0], ["Ti", "2n", 0, 0.2498, 0.5], ["Ti", "2s", 0.5, 0, 0.1243], ["Ti", "2s", 0.5, 0, 0.3762], ["Ti", "4x", 0.2517, 0.5, 0.2476], ["Ga", "1f", 0.5, 0.5, 0], ["Al", "1h", 0.5, 0.5, 0.5], ["Al", "2q", 0, 0, 0.2493]], "relaxed_in": "r²SCAN", "starting_structure": "a calculated one from the Alexandria database"}, "values": {"mean_charges_e": {"Ti": 0.53, "Ga": -1.81, "Al": -1.52}, "charges_of_unlike_sites_e": {"Ti1": 0.58, "Ti2": 0.5, "Ti3": 0.56, "Ti4": 0.5, "Ti5": 0.52}, "mean_basin_volumes_Å3": {"Ti": 14.4, "Ga": 23.7, "Al": 23.2}}, "ground_state": {"method": "r²SCAN", "program": "our DFT code", "energy_above_hull_meV_per_atom": 51, "magnetic_order": "antiferromagnetic"}, "run_times": {"this_property": ["Our DFT code, r²SCAN single point with Bader charges (32 atoms, 192 k-points, spin-polarised): 2.5 min on 16 vCPUs (AMD EPYC)."]}}